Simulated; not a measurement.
{"formula": "In3Ga12Al", "space_group": "P4/mmm", "property": "plasma frequency and Fermi velocity", "method": {"name": "r²SCAN", "program": "The DFT code and BoltzTraP2 26.3.1", "known_error": "In our tests on 28 metals, its plasma frequencies missed the measured ones by 13% in the median and were mostly too high, most of all in the magnets Fe and FeSn, at 1.7 and 2.6 times the measured."}, "notes": ["BoltzTraP2 interpolated the bands from 2880 irreducible k-points. The sums over the Fermi surface are at 300 K, without spin–orbit coupling. The plasma frequency is Drude's, unscreened. All electrons are taken to have one mean free path λ, which isn't calculated. Correlations that make electrons heavier are left out."], "caution": "The crystal's structure or ground state is in some doubt; see the notes after the results.", "values": {"plasma_frequency_eV": 8.08, "rms_fermi_velocity_1e5_m_per_s": 11.4, "resistivity_times_mean_free_path_1e-16_ohm_m2": 9.16, "lowest_plasma_frequency_eV": 5.64, "highest_plasma_frequency_eV": 9.05, "resistivity_times_mean_free_path_along_best_axis_1e-16_ohm_m2": 7.44, "resistivity_times_mean_free_path_along_worst_axis_1e-16_ohm_m2": 17.0}, "structure": {"cell": {"a": 3.972, "c": 19.984}, "sites": [["In", "1a", 0, 0, 0], ["In", "2g", 0, 0, 0.2392], ["Ga", "1c", 0.5, 0.5, 0], ["Ga", "1d", 0.5, 0.5, 0.5], ["Ga", "2h", 0.5, 0.5, 0.2926], ["Ga", "4i", 0, 0.5, 0.1217], ["Ga", "4i", 0, 0.5, 0.3933], ["Al", "1b", 0, 0, 0.5]], "relaxed_in": "r²SCAN", "starting_structure": "a calculated one from the Alexandria database"}, "ground_state": {"method": "r²SCAN", "program": "dft", "energy_above_hull_meV_per_atom": 122, "magnetic_order": "none"}, "notes_on_the_results": {"notes": ["The plasma frequency is 9.05 eV in the ab plane and 5.64 along c, with a root mean square of 8.08. On their own k-mesh, these sums have 0.38 states per eV and atom at the Fermi level.", "The resistivity times λ is 7.44 × 10⁻¹⁶ Ω m² in the ab plane and 17.0 along c, with a harmonic mean of 9.16.", "The remaining notes are on the crystal's structure and ground state.", "The crystal's relaxation moved far from the starting structure."]}, "run_times": {"this_property": ["r²SCAN single point with band energies, 13 runs (16 atoms, 144 k-points): from 7 s (bands at 44 k-points) to 98 s (bands at 1,143 k-points) on 16 vCPUs, summing to 10 min.", "BoltzTraP2, band interpolation and Boltzmann transport, 6 runs (16 atoms): from 19 s (15 bands, 44 irreducible k-points) to 1.8 min (15 bands, 2,880 irreducible k-points) on 4 vCPUs (AMD EPYC), summing to 4.1 min.", "Together these used 3.0 vCPU-hours."]}}